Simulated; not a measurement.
{"formula": "LaNiAl4Ge2", "space_group": "R-3m", "property": "optical response and colour of a metal", "method": {"name": "r²SCAN", "program": "dft", "known_error": "In our tests on 21 metals, its reflectance near 633 nm missed the measured one by 4 percentage points in the median, but by 19 to 28 in copper, TiN and AuAl₂, and in an earlier test by 38 in VN."}, "notes": ["The spectrum is that of independent particles, without local fields or spin–orbit coupling. The free electrons' damping isn't calculated, but taken as 0.1 eV. The transitions between bands are smeared by 0.1 eV, and their lifetimes, which would smooth peaks and dips, are left out.", "A reflectance is a flat surface's at normal incidence, and the colour is that of its mirror reflection in daylight. They and ε are means over polarisations. The film is free-standing and has that mean ε, and the sunlight is AM1.5G. The sphere is far smaller than the wavelength, and a value for a range is a mean over photon energy. The dip is the lowest clear local minimum from 390 to 750 nm, and its place is only rough.", "r²SCAN misplaces the f levels of La, so the transitions from or to them are unreliable.", "The lowest plasmon is taken as the first energy at which ε₁ rises through zero with an ε₂ under 2, or under 5 if that zero is sharp. The strongest peak of energy loss can lie far higher. Over 8 eV ε₁ often grazes zero, so the plasmon can be many eV wide, and another zero could have counted. Its energy hasn't been tested against measurement."], "values": {"unscreened_plasma_energy_of_free_electrons_eV": 3.2, "least_unscreened_plasma_energy_over_polarisations_eV": 2.4, "polarisation_of_plasmon_and_onset": "across c", "lowest_plasmon_eV": 14.99, "interband_onset_eV": null, "reflectance_percent": {"450 nm": 47, "550 nm": 50, "633 nm": 50, "650 nm": 49}, "permittivity_at_633_nm": {"ε1": 10, "ε2": 21}, "dip_in_reflectance": {"wavelength_nm": 410, "reflectance_percent": 42}, "interband_ε2": {"0.5 eV": 29, "0.75 eV": 28, "1 eV": 20, "1.25 eV": 15, "1.5 eV": 16, "2 eV": 21, "3 eV": 13, "5 eV": 10}, "colour_CIELAB": {"L*": 76, "a*": -2, "b*": 3, "C*": 4}, "sunlight_absorbed_by_an_opaque_piece_percent": 51, "daylight_through_a_10_nm_film_percent": 22, "width_of_hyperbolic_range_eV": 0.0, "absorption_of_a_small_sphere_in_water_um2_per_um3": {"400 to 700 nm": 12, "700 to 1350 nm": 5.3}, "mean_interband_ε2_from_800_to_2500_nm": 21}, "structure": {"cell": {"a": 4.123, "c": 31.772}, "sites": [["La", "3a", 0, 0, 0], ["Ni", "3b", 0, 0, 0.5], ["Al", "6c", 0, 0, 0.1879], ["Al", "6c", 0, 0, 0.425], ["Ge", "6c", 0, 0, 0.2724]], "relaxed_in": "r²SCAN", "starting_structure": "a guess, made by putting other elements into another crystal's structure, and relaxing or resizing it with learned potentials"}, "ground_state": {"method": "r²SCAN", "program": "dft", "energy_above_hull_meV_per_atom": 0, "magnetic_order": "none"}, "notes_on_the_results": {"notes": ["The free electrons' plasma energy is 3.20 eV (3.5 across c and 2.4 along c). The plasmon is given for light polarised across c, where the crystal conducts best. That polarisation's ε₁ first rises through zero at 1.04 eV, but with an ε₂ of 16 that is too damped to count as a plasmon. The lowest zero that is sharp, or has little loss, is the plasmon at 14.99 eV.", "Up to 8 eV, the mean ε₂ of the transitions between bands has local peaks of 29 at 0.5 eV, 21 at 2.0 eV and 20 at 4.0 eV. For light polarised across c, the ε₂ of the transitions between bands is already over 1 at 0.3 eV, the lowest energy that is looked at, so no onset is given. A clear window, in which it stays under 1 just above the plasmon, is looked for only where the plasmon lies under 5 eV.", "At 633 nm, depending on the polarisation, it reflects 50% across c and 48% along c, a contrast of 3 points by the unrounded values.", "Between 0.5 and 5 eV, a small sphere of it in water absorbs with its most prominent peak at 2.88 eV, where its cross-section for each volume is 18 μm² per μm³ and ε is 2.4 + 13i for the polarisation that absorbs most. By 5 eV that cross-section has risen further, to 46. The sphere's plasmon needs ε₁ near −3.5 and a small ε₂.", "From 0.3 eV, the lowest energy that is looked at, to 1.04 eV, ε₁ is negative for one polarisation and positive for another, and that is the widest of several such stretches. But to count as hyperbolic it has to be larger in size than ε₂ in both, and no such range is 0.05 eV wide. Within that stretch it comes nearest at 0.54 eV, where ε is −13 + 34i across c and 15 + 37i along c."]}, "run_times": {"this_property": ["r²SCAN single point with independent-particle optics (8 atoms, 432 k-points, 63 empty bands, k·p interpolation between the k-points): 13 min on 4 vCPUs (AMD EPYC)."]}}